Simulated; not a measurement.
{"formula": "LaRhCuSn2", "space_group": "P2_1/m", "property": "optical response and colour of a metal", "method": {"name": "r²SCAN", "program": "dft", "known_error": "In our tests on 21 metals, its reflectance near 633 nm missed the measured one by 4 percentage points in the median, but by 19 to 28 in copper, TiN and AuAl₂, and in an earlier test by 38 in VN."}, "notes": ["The spectrum is that of independent particles, without local fields or spin–orbit coupling. The free electrons' damping isn't calculated, but taken as 0.1 eV. The transitions between bands are smeared by 0.1 eV, and their lifetimes, which would smooth peaks and dips, are left out.", "A reflectance is a flat surface's at normal incidence, and the colour is that of its mirror reflection in daylight. They and ε are means over polarisations. The film is free-standing and has that mean ε, and the sunlight is AM1.5G. The sphere is far smaller than the wavelength, and a value for a range is a mean over photon energy.", "r²SCAN puts the filled d bands of Cu too high, so any transitions from them begin too low, in a true metal by some tenths of an eV. r²SCAN misplaces the f levels of La, so the transitions from or to them are unreliable.", "The lowest plasmon is taken as the first energy at which ε₁ rises through zero with an ε₂ under 2, or under 5 if that zero is sharp. The strongest peak of energy loss can lie far higher. Over 8 eV ε₁ often grazes zero, so the plasmon can be many eV wide, and another zero could have counted. Its energy hasn't been tested against measurement."], "structure": {"cell": {"a": 4.553, "b": 4.525, "c": 10.575, "beta": 91.04}, "sites": [["La", "2e", 0.2395, 0.25, 0.2434], ["Rh", "2e", 0.256, 0.25, 0.6283], ["Cu", "2e", 0.7909, 0.25, 1], ["Sn", "2e", 0.2789, 0.25, 0.8739], ["Sn", "2e", 0.7508, 0.25, 0.5006]], "relaxed_in": "r²SCAN", "starting_structure": "a calculated one from the Open Quantum Materials Database"}, "values": {"unscreened_plasma_energy_of_free_electrons_eV": 4.61, "least_unscreened_plasma_energy_over_polarisations_eV": 3.55, "polarisation_of_plasmon_and_onset": "in the direction in which the crystal conducts best", "lowest_plasmon_eV": 13.24, "interband_onset_eV": null, "reflectance_percent": {"450 nm": 40, "550 nm": 46, "633 nm": 49, "650 nm": 52}, "permittivity_at_633_nm": {"ε1": -2.4, "ε2": 11}, "interband_ε2": {"0.5 eV": 54, "0.75 eV": 39, "1 eV": 26, "1.25 eV": 20, "1.5 eV": 17, "2 eV": 11, "3 eV": 9.7, "5 eV": 8.0}, "plasmonic_quality_−ε1/ε2_at_633_nm": 0.22, "colour_CIELAB": {"L*": 73, "a*": -1, "b*": 6, "C*": 6}, "sunlight_absorbed_by_an_opaque_piece_percent": 42, "daylight_through_a_10_nm_film_percent": 37, "width_of_hyperbolic_range_eV": 0.0, "absorption_of_a_small_sphere_in_water_um2_per_um3": {"400 to 700 nm": 22, "700 to 1350 nm": 6.8}, "mean_interband_ε2_from_800_to_2500_nm": 29}, "ground_state": {"method": "r²SCAN", "program": "dft", "energy_above_hull_meV_per_atom": 9, "magnetic_order": "none"}, "notes_on_the_results": {"notes": ["The free electrons' plasma energy is 4.61 eV (5.1 along b, 5.0 along a and 3.6 along c). The plasmon is given for light polarised in the direction in which the crystal conducts best. That polarisation's ε₁ first rises through zero at 2.52 eV, but with an ε₂ of 11 that is too damped to count as a plasmon. The lowest zero that is sharp, or has little loss, is the plasmon at 13.24 eV.", "For light polarised in the direction in which the crystal conducts best, the ε₂ of the transitions between bands is already over 1 at 0.3 eV, the lowest energy that is looked at, so no onset is given. A clear window, in which it stays under 1 just above the plasmon, is looked for only where the plasmon lies under 5 eV.", "At 633 nm, depending on the polarisation, the reflectance runs from 45 to 54%, a contrast of 9 points.", "The absorption of a small sphere of it in water has no strong, clear peak between 0.5 and 5 eV, but rises to 59 μm² per μm³ by 5 eV. The sphere's plasmon needs ε₁ near −3.5 and a small ε₂.", "From 4.49 eV to 4.88 eV, ε₁ is negative for one polarisation and positive for another, and that is the widest of several such stretches. But to count as hyperbolic it has to be larger in size than ε₂ in both, and no such range is 0.05 eV wide. Within that stretch it comes nearest at 4.68 eV, where ε is −0.66 + 7.8i at 8° from a and 0.58 + 8.4i nearly perpendicular to the ab plane."]}, "run_times": {"this_property": ["r²SCAN single point with independent-particle optics (10 atoms, 280 k-points, 70-point k-mesh for the optics, 174 bands, k·p interpolation between the k-points): 48 s on 16 vCPUs (AMD EPYC)."]}}